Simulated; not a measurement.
{"material": "amorphous SiO₂/largely crystalline HfO₂ with an oxide layer of 50% Lu and 50% P", "family": "dipole layers between amorphous silica and largely crystalline hafnia", "design": {"dopant": "P", "codopant": "Lu", "share": 50}, "added_cations_1e14_per_cm2": {"Lu": 3.63, "P": 3.63}, "method": "Learned potentials made this structure. NEP89 quenched the two films, and PET-MAD relaxed them, and then, with every mass set to 25 u, melted the middle of the stack at 5000 K, held it at 3200 K for 4.5 ps, cooled it to 1400 K in 9 ps and then to 100 K, and relaxed it. r²SCAN at 500 eV (PAW, Γ point, dipole correction) then relaxed it for up to 12 steps, towards 0.12 eV/Å. Atoms tagged 0 stayed where the potentials put them, and those tagged 2 moved as one body. The undoped stacks' and crystalline oxides' values were calculated beforehand in the DFT code, with the same PAW files. A threshold shift is the vacuum step of a blank, which is the same stack with a layer of HfO₂, less this stack's. In trials with P alone, no chain of bonds joined the silica to the hafnia in 3 of 16 cells. The shift of such a cell is that of two separate faces with the oxide between them, and not of a bonded gate stack.", "check_against_measurements": "This method missed its check: for six elements, differences between mean shifts were 0.32 V off, where 0.25 was allowed and predicting no change gives 0.44. That supports a large change's direction, and not its size. The other quantities are unchecked. No measured shift was compared for Lu. No measured shift was compared for P.", "limits": "There is no silicon channel, gate metal or fixed charge, and the layer was put at the interface by hand. The potentials have no explicit long-range electrostatics. PET-MAD's energies favour large dipoles more than r²SCAN's do, so it probably exaggerates differences between layers. The slab's free faces can set its gap. The melt's height is fixed by an assumed volume for each oxide, which the added thickness mostly repeats.", "note": "This is one small glass. Its step scatters from glass to glass by 0.6 to 1.2 V, depending on the layer, so only the mean of many is a prediction. A state's shares are as the DFT code divides it among the atoms, and another division would give other shares.", "zero_of_the_shifts": "The blank only adds HfO₂ to HfO₂, which should shift nothing, yet its vacuum step lies 0.26 ± 0.05 V from that of the stack with no layer, for an unknown cause. So the zero of these shifts is unsure by about that much, and those from the blank were mostly more negative than the measured ones.", "threshold_shift_of_all_cells_V": {"mean": -0.295, "standard_error": 0.094, "cells": 126, "mean_from_the_stack_with_no_layer": -0.034}, "r2SCAN": {"vacuum_step_hafnia_less_silica_eV": -0.28, "slab_gap_eV": 3.932, "highest_filled_state_shares": {"O": 0.94, "Si": 0.0, "Hf": 0.06, "Lu": 0.0, "P": 0.0}, "lowest_empty_state_shares": {"O": 0.61, "Si": 0.35, "Hf": 0.03, "Lu": 0.01, "P": 0.01}, "threshold_shift_V": -1.339, "largest_force_left_eV_per_angstrom": 0.111, "dopants": {"Lu": {"effective_coordination_number": 5.03, "oxygen_bond_angstrom": 2.197, "share_of_its_oxygens_on_Si": 0.25, "share_of_its_oxygens_on_Hf": 0.62}, "P": {"effective_coordination_number": 3.93, "oxygen_bond_angstrom": 1.539, "share_of_its_oxygens_on_Si": 0.27, "share_of_its_oxygens_on_Hf": 0.53}}, "Si_O_Si_bridges": 43, "oxygens_on_one_Si": 10, "O_O_bonds": 0}, "structure_from_the_learned_potentials": {"cell_angstrom": [10.5, 10.5, 30.0], "elements": "O O O O O O Si Si O Si Si O Si Si O O O Si O O O O O Si O Si O O O O O O Si O O Si Si Si O Si O O O O Si O O O Si O O Si Si Si O Si O O O Si O Si O O O Si O O O Si O O O Hf O Hf O O Hf O O O O O Hf Hf O O O O O O Hf O Hf O O O O Hf O O O O O O Hf Hf Hf Hf O O Hf O O O Hf Hf O O O Hf O O O Hf Hf Hf O Hf O O O Hf Hf O O Hf O O O O O Hf O Lu P O O O O O P Lu O Lu Lu P O O P O O O O O O O", "tags": "010010110101110000001111100001100101110110010101000011100010001111111111211221122212122212112112111122211112121122222122212122222121121112112111111111111111111111111111", "positions_angstrom": [[6.141, 8.973, 7.552], [10.192, 3.708, 12.415], [9.391, 1.949, 9.312], [10.166, 5.298, 6.506], [1.191, 7.752, 10.008], [6.963, 2.756, 8.664], [8.342, 3.213, 9.428], [0.888, 0.421, 13.963], [1.742, 6.793, 5.734], [4.562, 8.732, 10.696], [8.683, 5.002, 7.112], [8.059, 0.654, 11.255], [8.594, 3.882, 12.424], [2.457, 8.559, 13.085], [5.403, 3.307, 6.707], [3.148, 7.397, 7.911], [1.824, 9.548, 8.235], [3.17, 6.574, 6.506], [3.683, 3.306, 8.684], [4.172, 9.455, 9.301], [5.878, 9.586, 11.108], [7.946, 2.991, 13.592], [9.551, 6.783, 11.029], [4.325, 2.982, 10.242], [4.698, 7.125, 10.513], [0.199, 6.823, 6.256], [8.494, 9.266, 6.828], [4.538, 7.1, 5.778], [6.724, 8.22, 5.257], [1.432, 1.476, 12.842], [2.173, 3.895, 13.346], [7.877, 6.436, 6.891], [0.592, 8.653, 8.822], [4.98, 4.375, 10.842], [10.077, 9.801, 9.305], [8.966, 0.437, 9.826], [0.621, 7.016, 11.31], [6.386, 0.6, 11.349], [7.638, 0.006, 9.066], [8.09, 6.665, 11.741], [6.104, 0.737, 13.027], [3.407, 5.007, 6.758], [8.854, 4.558, 8.685], [1.314, 5.6, 11.633], [5.357, 8.448, 6.195], [8.154, 5.4, 12.804], [4.016, 9.436, 6.537], [2.984, 2.628, 11.08], [8.147, 7.855, 6.046], [7.968, 3.675, 6.426], [6.979, 1.038, 6.719], [7.304, 10.127, 7.54], [2.625, 2.523, 12.644], [5.52, 5.771, 10.152], [8.494, 1.55, 15.724], [4.506, 4.257, 7.673], [0.11, 7.644, 7.658], [5.345, 5.358, 8.587], [7.877, 7.998, 12.551], [3.329, 9.028, 7.985], [9.567, 7.525, 5.278], [6.842, 2.643, 7.054], [8.008, 3.492, 10.975], [1.108, 1.051, 15.479], [3.47, 8.906, 11.885], [7.551, 2.686, 15.116], [5.414, 1.736, 10.623], [2.091, 9.847, 13.925], [7.027, 6.181, 10.594], [0.846, 4.748, 12.951], [1.049, 7.974, 12.555], [4.082, 2.15, 13.336], [10.368, 3.656, 24.742], [4.283, 0.688, 19.662], [10.131, 3.036, 20.609], [10.366, 10.346, 23.216], [5.117, 9.228, 22.929], [4.855, 1.33, 17.81], [5.086, 7.74, 20.947], [5.116, 6.506, 22.73], [5.117, 3.976, 22.92], [6.865, 3.657, 24.739], [3.302, 5.111, 21.147], [8.616, 9.231, 22.923], [4.963, 4.353, 20.098], [6.866, 5.095, 23.21], [10.369, 6.462, 24.681], [10.364, 1.213, 24.693], [5.179, 6.308, 19.738], [1.616, 9.226, 22.924], [8.693, 5.343, 19.276], [10.454, 5.54, 21.166], [1.616, 7.754, 24.313], [3.525, 2.918, 16.217], [1.731, 9.288, 20.227], [8.617, 3.981, 22.927], [9.186, 1.87, 18.58], [9.054, 7.911, 18.68], [3.614, 2.542, 20.208], [8.272, 3.666, 20.016], [5.124, 1.255, 22.732], [8.616, 6.509, 22.727], [3.364, 8.902, 24.743], [6.83, 4.575, 21.138], [1.519, 7.708, 18.913], [1.415, 2.257, 18.033], [9.079, 6.922, 20.568], [1.616, 2.507, 24.318], [7.2, 8.742, 18.809], [5.116, 7.755, 24.316], [6.448, 9.69, 17.064], [5.494, 9.483, 19.825], [10.369, 5.093, 23.21], [3.367, 6.46, 24.685], [1.621, 6.503, 22.727], [10.365, 8.904, 24.74], [3.366, 10.34, 23.215], [0.158, 7.957, 17.334], [6.866, 6.463, 24.684], [6.867, 8.904, 24.742], [8.618, 1.261, 22.732], [1.456, 2.85, 19.969], [1.618, 3.974, 22.923], [10.481, 3.705, 16.177], [3.368, 3.654, 24.74], [3.368, 5.092, 23.21], [8.616, 7.759, 24.312], [5.118, 2.509, 24.314], [3.369, 1.212, 24.684], [10.235, 1.898, 16.71], [1.613, 1.254, 22.735], [4.267, 4.398, 18.184], [0.213, 0.398, 20.124], [6.867, 10.346, 23.217], [5.358, 3.162, 17.162], [3.192, 10.396, 21.155], [1.939, 8.446, 16.234], [8.617, 2.508, 24.319], [1.64, 4.659, 19.218], [2.761, 10.37, 18.666], [6.871, 1.214, 24.692], [9.364, 7.782, 15.731], [7.214, 7.799, 20.652], [1.724, 6.285, 20.536], [3.219, 7.604, 14.206], [3.032, 0.895, 16.67], [5.982, 8.393, 16.366], [8.274, 10.336, 19.589], [0.161, 8.151, 20.953], [3.078, 7.866, 20.911], [9.935, 10.358, 13.756], [5.949, 2.155, 15.026], [3.111, 7.586, 15.775], [2.099, 4.442, 17.086], [6.45, 7.329, 17.369], [8.457, 8.962, 14.251], [9.44, 5.542, 15.716], [9.572, 0.438, 19.074], [3.153, 6.17, 16.225], [6.476, 8.298, 14.956], [5.081, 1.25, 14.079], [10.14, 10.279, 17.772], [0.415, 6.072, 17.067], [4.398, 0.256, 14.943], [7.255, 3.909, 16.126], [4.368, 8.393, 16.35], [6.454, 3.186, 19.013], [0.258, 5.625, 14.13]]}, "structure_after_r2SCAN": {"cell_angstrom": [10.5, 10.5, 30.0], "elements": "O O O O O O Si Si O Si Si O Si Si O O O Si O O O O O Si O Si O O O O O O Si O O Si Si Si O Si O O O O Si O O O Si O O Si Si Si O Si O O O Si O Si O O O Si O O O Si O O O Hf O Hf O O Hf O O O O O Hf Hf O O O O O O Hf O Hf O O O O Hf O O O O O O Hf Hf Hf Hf O O Hf O O O Hf Hf O O O Hf O O O Hf Hf Hf O Hf O O O Hf Hf O O Hf O O O O O Hf O Lu P O O O O O P Lu O Lu Lu P O O P O O O O O O O", "tags": "010010110101110000001111100001100101110110010101000011100010001111111111211221122212122212112112111122211112121122222122212122222121121112112111111111111111111111111111", "positions_angstrom": [[6.141, 8.973, 7.552], [10.22, 3.683, 12.339], [9.391, 1.949, 9.312], [10.166, 5.298, 6.506], [1.188, 7.749, 9.998], [6.963, 2.756, 8.664], [8.344, 3.21, 9.426], [0.918, 0.408, 13.951], [1.742, 6.793, 5.734], [4.577, 8.727, 10.692], [8.683, 5.002, 7.112], [8.068, 0.638, 11.255], [8.623, 3.843, 12.403], [2.478, 8.535, 13.073], [5.403, 3.307, 6.707], [3.148, 7.397, 7.911], [1.824, 9.548, 8.235], [3.17, 6.574, 6.506], [3.683, 3.306, 8.684], [4.172, 9.455, 9.301], [5.894, 9.58, 11.096], [8.012, 2.914, 13.558], [9.56, 6.762, 11.035], [4.332, 2.972, 10.24], [4.722, 7.124, 10.497], [0.199, 6.823, 6.256], [8.494, 9.266, 6.828], [4.538, 7.1, 5.778], [6.724, 8.22, 5.257], [1.479, 1.478, 12.856], [2.201, 3.91, 13.308], [7.877, 6.436, 6.891], [0.592, 8.653, 8.822], [4.981, 4.368, 10.839], [10.077, 9.801, 9.305], [8.968, 0.437, 9.83], [0.632, 6.994, 11.297], [6.391, 0.595, 11.35], [7.638, 0.006, 9.066], [8.103, 6.626, 11.752], [6.112, 0.735, 13.02], [3.407, 5.007, 6.758], [8.854, 4.558, 8.685], [1.336, 5.574, 11.565], [5.357, 8.448, 6.195], [8.168, 5.352, 12.8], [4.016, 9.436, 6.537], [2.994, 2.61, 11.068], [8.147, 7.855, 6.046], [7.968, 3.675, 6.426], [6.979, 1.038, 6.719], [7.304, 10.127, 7.54], [2.66, 2.528, 12.64], [5.532, 5.759, 10.156], [8.512, 1.501, 15.714], [4.506, 4.257, 7.673], [0.11, 7.644, 7.658], [5.345, 5.358, 8.587], [7.865, 7.953, 12.563], [3.329, 9.028, 7.985], [9.567, 7.525, 5.278], [6.842, 2.643, 7.054], [7.994, 3.472, 10.966], [1.11, 1.01, 15.472], [3.474, 8.894, 11.863], [7.605, 2.657, 15.088], [5.426, 1.726, 10.611], [2.106, 9.826, 13.902], [7.04, 6.152, 10.597], [0.864, 4.729, 12.888], [1.074, 7.934, 12.546], [4.134, 2.195, 13.314], [10.388, 3.641, 24.709], [4.311, 0.683, 19.661], [10.16, 3.029, 20.566], [10.387, 10.332, 23.184], [5.137, 9.213, 22.896], [4.846, 1.386, 17.808], [5.094, 7.738, 20.932], [5.136, 6.491, 22.697], [5.138, 3.962, 22.887], [6.885, 3.642, 24.706], [3.332, 5.114, 21.113], [8.637, 9.217, 22.891], [4.984, 4.376, 20.064], [6.887, 5.08, 23.177], [10.389, 6.448, 24.649], [10.385, 1.198, 24.66], [5.207, 6.324, 19.698], [1.636, 9.212, 22.892], [8.709, 5.326, 19.256], [10.474, 5.526, 21.135], [1.636, 7.739, 24.28], [3.551, 2.944, 16.17], [1.762, 9.282, 20.183], [8.638, 3.967, 22.895], [9.206, 1.843, 18.552], [9.064, 7.887, 18.649], [3.636, 2.539, 20.187], [8.289, 3.654, 19.993], [5.144, 1.241, 22.7], [8.637, 6.494, 22.694], [3.384, 8.888, 24.711], [6.845, 4.554, 21.108], [1.532, 7.691, 18.87], [1.45, 2.244, 17.994], [9.098, 6.907, 20.548], [1.637, 2.493, 24.285], [7.216, 8.716, 18.803], [5.136, 7.741, 24.283], [6.399, 9.756, 17.108], [5.527, 9.486, 19.838], [10.389, 5.078, 23.177], [3.387, 6.445, 24.653], [1.641, 6.489, 22.695], [10.385, 8.889, 24.708], [3.387, 10.326, 23.182], [0.167, 7.915, 17.309], [6.886, 6.448, 24.652], [6.887, 8.89, 24.709], [8.638, 1.246, 22.7], [1.484, 2.829, 19.953], [1.639, 3.96, 22.891], [10.514, 3.671, 16.105], [3.388, 3.639, 24.708], [3.388, 5.078, 23.178], [8.636, 7.744, 24.279], [5.138, 2.494, 24.282], [3.389, 1.197, 24.652], [10.261, 1.892, 16.701], [1.633, 1.239, 22.702], [4.272, 4.4, 18.156], [0.236, 0.392, 20.105], [6.887, 10.332, 23.184], [5.381, 3.183, 17.138], [3.206, 10.397, 21.123], [1.93, 8.415, 16.19], [8.637, 2.494, 24.286], [1.66, 4.641, 19.201], [2.801, 10.357, 18.644], [6.891, 1.199, 24.66], [9.361, 7.755, 15.696], [7.23, 7.782, 20.63], [1.74, 6.275, 20.506], [3.259, 7.591, 14.181], [3.034, 0.932, 16.687], [5.978, 8.489, 16.346], [8.304, 10.308, 19.559], [0.186, 8.131, 20.904], [3.095, 7.862, 20.875], [9.964, 10.366, 13.696], [5.99, 2.16, 15.011], [3.129, 7.587, 15.752], [2.131, 4.449, 17.085], [6.489, 7.377, 17.271], [8.48, 8.972, 14.234], [9.438, 5.498, 15.659], [9.601, 0.415, 19.051], [3.191, 6.172, 16.204], [6.456, 8.492, 14.926], [5.098, 1.271, 14.072], [10.177, 10.245, 17.764], [0.423, 6.037, 17.026], [4.388, 0.292, 14.924], [7.366, 3.931, 16.046], [4.364, 8.419, 16.33], [6.492, 3.212, 18.946], [0.247, 5.61, 14.045]]}, "run_times": ["melt and quench of 2 cells with the learned potential PET-MAD, 64 runs (168 atoms): 2,691 to 5,800 s each on 4 vCPUs (AMD EPYC, Intel Xeon).", "r²SCAN relaxation, 128 runs (168 atoms): 142 to 1,393 s each on 16 vCPUs (AMD EPYC, Intel Xeon).", "HSE06 single point, 4 runs (168 atoms): 432 to 876 s each on 16 vCPUs (AMD EPYC, Intel Xeon)."]}